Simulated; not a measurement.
{"formula": "RaSr3Br8", "space_group": "I4/mmm", "property": "band gap", "method": {"name": "HSE06, without phonons or spin–orbit coupling, but for the values that name the coupling", "program": "dft"}, "notes": ["The change that spin–orbit coupling makes to the gap is from HSE06 made self-consistent with it.", "The remaining notes are on the crystal's structure and ground state.", "Nearly all the compounds of Ra from which the hull is built are copies of like elements' compounds, so a missing competing phase is likelier than usual."], "structure": {"cell": {"a": 7.485, "c": 14.949}, "sites": [["Ra", "2a", 0, 0, 0], ["Sr", "2b", 0, 0, 0.5], ["Sr", "4d", 0, 0.5, 0.25], ["Br", "16m", 0.2424, 0.2424, 0.3714]], "relaxed_in": "r²SCAN+rVV10", "starting_structure": "a guess, made by putting other elements into another crystal's structure, with its cell estimated from like compounds, by learned potentials and a fit to DFT's volumes"}, "values": {"band_gap_eV": 5.32, "gap_type": "direct", "valence_top_at": "Γ", "conduction_bottom_at": "Γ", "least_direct_gap_eV": 5.32, "band_gap_with_spin_orbit_eV": 5.3, "least_direct_gap_with_spin_orbit_eV": 5.3}, "ground_state": {"method": "r²SCAN+rVV10", "program": "dft", "energy_above_hull_meV_per_atom": 33, "band_gap_eV": 4.69, "band_gap_with_spin_orbit_eV": 4.67, "magnetic_order": "none"}, "notes_on_the_results": {"on_the_method": {"known_error": "In our tests on ten ionic halides to which it gave 4 to 6 eV, HSE06 was 1.1 to 2.6 eV narrower than the measured band gap."}}, "run_times": {"this_property": ["HSE06 single point with band energies (12 atoms, 16 k-points, bands at 4 k-points): 11 s on 16 vCPUs (AMD EPYC).", "HSE06 single point (12 atoms, 16 k-points): 14 s on 16 vCPUs (Intel Xeon).", "HSE06+SOC single point (12 atoms, 16 k-points): 2.5 min on 32 vCPUs (Intel Xeon).", "Together these used 87 vCPU-minutes."]}}